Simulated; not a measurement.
{"material": "amorphous Zn₅₃Si₂₀Sn₁₅In₁₂ oxide", "family": "amorphous oxide semiconductors", "design": {"base": "Zn", "second": "Si", "second_percent": 20, "third": "In", "third_percent": 12, "fourth": "Sn", "fourth_percent": 15}, "nominal_atomic_percent": {"In": 4.98, "O": 58.51, "Si": 8.3, "Sn": 6.22, "Zn": 21.99}, "method": "One cell of this glass, which learned potentials quenched from the melt and DFT then relaxed. One cell's values scatter about the glass's. Springs kept the hot anions from pairing. So fast a quench leaves more disorder than a real glass has, and the composition may really crystallise or unmix. VASP then calculated the cells in r²SCAN+rVV10 at one k-point, without spin. A cell counts as relaxed if no force is over 0.15 eV/Å. A learned potential proposes how the ions follow a strain or a field, and directions in which it slides are pinned. That can leave one cell's modulus a fifth too high. The moduli are Voigt's averages, an upper bound. Neighbours are counted within 1.32 times the cation's usual distance to its three nearest anions, and their means are over the cations. The mean bond length averages each kind of bond's median. The formation energy is from the elements' crystals and molecules, whose runs had their own cutoff and k-meshes, with no correction. The electrons' responses are plain r²SCAN's. ε∞ is from our DFT code, by perturbation theory on a 3×3×3 mesh, with the cells as VASP had relaxed them. The ions' part of κ is VASP's, with Born charges from a finite field at one k-point. The spectrum is VASP's, of independent electrons on a 3×3×3 mesh, with the empty bands raised by HSE06's shift. Tauc's line is fitted where α is 30,000 to 200,000 per cm, and no gap is given where it ends well below the cells' lowest transitions. The index is at 633 nm, from our DFT code's ε∞, with that spectrum's dispersion.", "check_against_measurements": {"summary": "Against measurements on dense films and bulk glasses of oxides and oxynitrides, this method's mean error, and its root-mean-square error in a change, were: density 1% low and 5% (45 cases); Young's modulus 18% low and 21% (29 cases); index 1% high and 3% (34 cases); dielectric constant κ 3% low and 37% (76 cases); Tauc gap 13% low and 23% (31 cases, and 1 with no value). Over amorphous materials of all sorts, they were 1% high and 2% for 50 bond lengths, and 1% high and 13% for 53 coordination numbers. No formation energy or thermal conductivity was compared. Those cases had ε∞ from VASP's finite field at one k-point, so the index and κ with our DFT code's ε∞ haven't been compared with measurements.", "properties": {"density": {"bar": "met", "least_change_taken_as_resolved": "12%"}, "Young's modulus": {"bar": "missed, with an error in a change of 21% (23% among films), against a bar of 11% and 64% for predicting no change", "least_change_taken_as_resolved": "26%"}, "refractive index": {"bar": "missed, with an error in a change of 4.1% among films, against a bar of 3.5% and 19% for predicting no change", "least_change_taken_as_resolved": "7%"}, "dielectric constant κ": {"bar": "missed, with an error in a change of 37% (45% among films), against a bar of 15% and 90% for predicting no change", "least_change_taken_as_resolved": "57%"}, "mean bond length": {"bar": "missed, with an error in a change of 2.7% among films, against a bar of 2% and 22% for predicting no change", "least_change_taken_as_resolved": "4%"}, "mean coordination number": {"bar": "missed, with an error in a change of 13% (15% among films), against a bar of 10% and 69% for predicting no change", "least_change_taken_as_resolved": "17%"}}}, "atoms_in_the_cell": {"In": 4, "O": 58, "Si": 8, "Sn": 7, "Zn": 22}, "density_g_per_cm3": 5.37, "youngs_modulus_gpa": 109.117, "mean_coordination": 4.732, "mean_bond_length_angstrom": 1.983, "formation_energy_ev_per_atom": -1.977, "static_dielectric_constant": 12.045, "refractive_index": 1.957, "bulk_modulus_gpa": 109.561, "shear_modulus_gpa": 40.898, "electronic_dielectric_constant": 3.699, "hse06_gap_between_levels_at_gamma_ev": 2.952, "failures": [], "structure_from_the_learned_potential": {"cubic_cell_side_angstrom": 10.653, "positions_angstrom": {"In": [[9.304, 6.761, 2.317], [0.562, 2.554, 6.791], [1.243, 8.903, 1.317], [4.521, 3.053, 6.652]], "O": [[0.369, 7.999, 3.01], [3.971, 4.063, 4.529], [8.59, 0.791, 9.685], [1.108, 1.941, 8.808], [5.81, 9.771, 4.318], [2.494, 4.656, 0.405], [4.144, 7.074, 5.507], [4.945, 6.039, 2.893], [5.311, 5.056, 6.858], [9.14, 2.599, 5.873], [5.354, 8.673, 7.582], [5.468, 0.891, 2.497], [5.054, 3.739, 1.433], [7.987, 6.43, 9.443], [5.013, 8.532, 1.028], [9.519, 5.82, 4.264], [2.506, 2.725, 2.532], [0.195, 6.789, 6.552], [0.25, 0.485, 6.223], [0.183, 6.223, 9.141], [2.084, 5.764, 3.248], [8.202, 0.805, 4.11], [4.87, 6.892, 9.539], [6.563, 4.317, 9.644], [0.155, 2.505, 0.899], [0.652, 10.618, 0.412], [0.357, 10.542, 3.475], [0.71, 3.023, 4.638], [8.473, 8.096, 7.555], [3.77, 3.409, 8.677], [0.009, 9.301, 8.51], [3.881, 9.374, 9.677], [7.897, 8.901, 10.086], [7.442, 5.69, 1.248], [2.346, 6.822, 7.843], [6.881, 7.017, 5.316], [9.058, 4.18, 10.426], [2.699, 2.035, 6.442], [6.554, 2.635, 7.343], [3.41, 1.445, 0.028], [4.78, 0.64, 8.107], [1.562, 8.759, 5.156], [8.152, 10.51, 1.585], [10.399, 4.941, 1.845], [1.201, 4.392, 7.626], [7.73, 7.95, 2.744], [10.343, 7.555, 0.563], [5.571, 1.657, 5.078], [3.414, 0.526, 4.289], [9.483, 8.827, 5.035], [8.528, 5.172, 6.808], [6.25, 0.31, 10.439], [2.583, 7.516, 0.402], [2.884, 9.751, 7.301], [6.834, 4.206, 4.277], [7.651, 0.075, 7.055], [2.84, 10.257, 1.838], [8.433, 3.105, 2.103]], "Si": [[9.687, 3.604, 1.169], [4.267, 9.77, 8.103], [7.735, 5.139, 10.382], [0.956, 5.971, 7.728], [4.994, 0.501, 4.056], [7.814, 10.419, 0.032], [4.046, 7.906, 10.484], [0.251, 9.107, 4.211]], "Sn": [[7.433, 1.573, 5.82], [9.53, 7.805, 9.347], [3.466, 4.551, 2.369], [1.776, 1.362, 1.295], [4.575, 10.638, 0.873], [8.844, 6.941, 5.922], [5.428, 5.567, 4.844]], "Zn": [[7.814, 9.621, 3.54], [8.588, 4.259, 5.066], [2.518, 7.123, 4.516], [5.614, 8.45, 5.639], [2.651, 2.489, 4.452], [6.148, 7.267, 2.026], [7.047, 4.515, 7.738], [6.712, 7.864, 8.768], [10.183, 1.361, 4.431], [7.497, 1.471, 2.373], [6.678, 4.202, 2.361], [2.204, 0.101, 5.749], [4.198, 6.475, 7.611], [1.917, 3.724, 9.426], [1.126, 6.017, 0.319], [4.753, 3.808, 10.227], [9.411, 9.937, 6.953], [6.766, 1.068, 8.571], [3.051, 1.51, 8.667], [10.509, 0.591, 9.437], [1.382, 8.531, 7.264], [0.521, 4.723, 3.747]]}}, "structure_relaxed_by_dft": {"cubic_cell_side_angstrom": 10.627, "positions_angstrom": {"In": [[9.28, 6.745, 2.306], [0.54, 2.548, 6.782], [1.245, 8.862, 1.311], [4.507, 3.046, 6.64]], "O": [[0.378, 7.969, 3.009], [3.956, 4.057, 4.535], [8.568, 0.794, 9.649], [1.083, 1.946, 8.789], [5.807, 9.758, 4.303], [2.498, 4.636, 0.402], [4.133, 7.067, 5.477], [4.959, 5.995, 2.876], [5.302, 5.05, 6.854], [9.115, 2.596, 5.911], [5.335, 8.636, 7.564], [5.456, 0.901, 2.487], [5.046, 3.697, 1.432], [7.967, 6.403, 9.413], [4.999, 8.511, 1.039], [9.501, 5.809, 4.247], [2.499, 2.711, 2.537], [0.2, 6.789, 6.527], [0.244, 0.481, 6.199], [0.179, 6.202, 9.116], [2.091, 5.757, 3.218], [8.188, 0.829, 4.1], [4.876, 6.86, 9.526], [6.547, 4.282, 9.633], [0.156, 2.488, 0.915], [0.65, 10.574, 0.407], [0.36, 10.529, 3.44], [0.687, 3.027, 4.626], [8.444, 8.078, 7.533], [3.756, 3.389, 8.645], [0.008, 9.281, 8.488], [3.879, 9.341, 9.657], [7.875, 8.88, 10.063], [7.434, 5.682, 1.248], [2.346, 6.813, 7.835], [6.865, 7.004, 5.293], [9.045, 4.162, 10.394], [2.679, 2.027, 6.437], [6.533, 2.634, 7.332], [3.379, 1.43, 0.024], [4.776, 0.638, 8.087], [1.561, 8.753, 5.143], [8.151, 10.494, 1.585], [10.389, 4.938, 1.825], [1.207, 4.382, 7.586], [7.723, 7.946, 2.736], [10.304, 7.544, 0.561], [5.543, 1.663, 5.066], [3.396, 0.517, 4.273], [9.455, 8.819, 5.01], [8.523, 5.17, 6.794], [6.233, 0.319, 10.424], [2.578, 7.478, 0.401], [2.871, 9.736, 7.293], [6.82, 4.18, 4.292], [7.615, 0.067, 7.022], [2.84, 10.211, 1.847], [8.409, 3.117, 2.11]], "Si": [[9.668, 3.594, 1.169], [4.259, 9.744, 8.085], [7.717, 5.116, 10.358], [0.958, 5.96, 7.702], [4.976, 0.507, 4.041], [7.799, 10.399, 0.033], [4.042, 7.873, 10.466], [0.253, 9.096, 4.191]], "Sn": [[7.404, 1.582, 5.807], [9.504, 7.787, 9.318], [3.46, 4.526, 2.351], [1.763, 1.335, 1.317], [4.559, 10.615, 0.869], [8.823, 6.933, 5.898], [5.416, 5.554, 4.842]], "Zn": [[7.811, 9.613, 3.538], [8.592, 4.24, 5.052], [2.511, 7.129, 4.479], [5.601, 8.442, 5.622], [2.632, 2.489, 4.455], [6.14, 7.262, 2.027], [7.043, 4.51, 7.727], [6.686, 7.829, 8.759], [10.146, 1.369, 4.407], [7.473, 1.479, 2.36], [6.646, 4.212, 2.374], [2.197, 0.103, 5.738], [4.188, 6.459, 7.596], [1.913, 3.711, 9.4], [1.109, 5.986, 0.322], [4.74, 3.767, 10.197], [9.377, 9.918, 6.928], [6.751, 1.067, 8.555], [3.026, 1.493, 8.63], [10.489, 0.566, 9.403], [1.372, 8.52, 7.239], [0.531, 4.725, 3.734]]}}, "run_times": ["r²SCAN response to a field in our DFT code, 4 runs (99 to 101 atoms): 27 to 30 s each on one H100."]}